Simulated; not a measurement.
{"material": "amorphous SiO₂/largely crystalline HfO₂ with an oxide layer of 75% Po and 25% Ta", "family": "dipole layers between amorphous silica and largely crystalline hafnia", "design": {"dopant": "Po", "codopant": "Ta", "share": 25}, "added_cations_1e14_per_cm2": {"Po": 5.44, "Ta": 1.81}, "method": "Learned potentials made this structure. NEP89 quenched the two films, and PET-MAD relaxed them, and then, with every mass set to 25 u, melted the middle of the stack at 5000 K, held it at 3200 K for 4.5 ps, cooled it to 1400 K in 9 ps and then to 100 K, and relaxed it. r²SCAN at 500 eV (PAW, Γ point, dipole correction) then relaxed it for up to 12 steps, towards 0.12 eV/Å. Atoms tagged 0 stayed where the potentials put them, and those tagged 2 moved as one body. The undoped stacks' and crystalline oxides' values were calculated beforehand in the DFT code, with the same PAW files. A threshold shift is the vacuum step of a blank, which is the same stack with a layer of HfO₂, less this stack's.", "check_against_measurements": "This method missed its check: for six elements, differences between mean shifts were 0.32 V off, where 0.25 was allowed and predicting no change gives 0.44. That supports a large change's direction, and not its size. The other quantities are unchecked. No measured shift was compared for Po.", "limits": "There is no silicon channel, gate metal or fixed charge, and the layer was put at the interface by hand. The potentials have no explicit long-range electrostatics. PET-MAD's energies favour large dipoles more than r²SCAN's do, so it probably exaggerates differences between layers. The slab's free faces can set its gap. The melt's height is fixed by an assumed volume for each oxide, which the added thickness mostly repeats.", "note": "This is one small glass. Its step scatters from glass to glass by 0.6 to 1.2 V, depending on the layer, so only the mean of many is a prediction. A state's shares are as the DFT code divides it among the atoms, and another division would give other shares.", "zero_of_the_shifts": "The blank only adds HfO₂ to HfO₂, which should shift nothing, yet its vacuum step lies 0.26 ± 0.05 V from that of the stack with no layer, for an unknown cause. So the zero of these shifts is unsure by about that much, and those from the blank were mostly more negative than the measured ones.", "threshold_shift_of_all_cells_V": {"mean": -0.857, "standard_error": 0.063, "cells": 126, "mean_from_the_stack_with_no_layer": -0.587}, "r2SCAN": {"vacuum_step_hafnia_less_silica_eV": -1.261, "slab_gap_eV": 3.332, "highest_filled_state_shares": {"Si": 0.0, "O": 0.94, "Hf": 0.05, "Ta": 0.0, "Po": 0.01}, "lowest_empty_state_shares": {"Si": 0.02, "O": 0.45, "Hf": 0.0, "Ta": 0.06, "Po": 0.47}, "threshold_shift_V": -0.76, "largest_force_left_eV_per_angstrom": 0.374, "dopants": {"Po": {"effective_coordination_number": 4.47, "oxygen_bond_angstrom": 2.138, "share_of_its_oxygens_on_Si": 0.35, "share_of_its_oxygens_on_Hf": 0.43}, "Ta": {"effective_coordination_number": 6.11, "oxygen_bond_angstrom": 2.009, "share_of_its_oxygens_on_Si": 0.0, "share_of_its_oxygens_on_Hf": 0.85}}, "Si_O_Si_bridges": 42, "oxygens_on_one_Si": 12, "O_O_bonds": 0}, "structure_from_the_learned_potentials": {"cell_angstrom": [10.5, 10.5, 29.0], "elements": "Si O O Si O O Si O O O O O O O O O O O Si Si O Si O O O O Si Si O O Si O O Si Si O Si O Si Si O O O O Si Si O O O O O O O Si Si O O O Si Si Si O O Si O O O Si O O O Si O Hf Hf O Hf O O O Hf O O Hf O O O O O O Hf Hf Hf O O O O Hf O Hf Hf O O Hf Hf O O Hf O Hf Hf O Hf O Hf O Hf O O O O O Hf O O Hf O O O Hf O O O O O O O O O O O Hf O Hf O O O O O Ta O O O O Po Po O O O O Ta Po O Po O Po Po O O", "tags": "1101100101110010011011110110010001000101000001111001001000110110100010101112221221122122211212112222111212211222211211112211221211212112212211121111111111111111111111111", "positions_angstrom": [[5.088, 3.625, 14.904], [3.292, 6.599, 9.623], [6.627, 9.704, 5.178], [9.83, 2.566, 12.082], [7.284, 6.591, 12.058], [6.718, 4.893, 7.372], [4.509, 2.993, 8.086], [5.896, 2.887, 8.925], [7.6, 8.615, 7.47], [0.069, 1.087, 12.046], [5.187, 5.647, 10.997], [9.013, 9.136, 9.596], [5.556, 5.339, 5.035], [1.045, 4.351, 5.696], [2.72, 2.315, 18.077], [8.348, 3.036, 8.036], [1.243, 9.675, 5.309], [7.379, 4.812, 9.935], [10.292, 6.346, 10.151], [0.204, 8.68, 6.086], [3.591, 7.535, 12.051], [7.74, 1.907, 14.204], [4.259, 9.868, 9.69], [0.692, 7.708, 10.063], [4.457, 6.346, 7.155], [8.376, 2.478, 12.79], [3.652, 6.165, 11.16], [7.862, 9.688, 6.255], [9.864, 2.401, 5.999], [0.631, 5.005, 9.795], [4.021, 10.445, 8.195], [7.293, 3.114, 5.587], [2.915, 6.08, 5.062], [0.592, 3.388, 9.627], [3.371, 5.82, 8.218], [4.822, 3.277, 6.506], [7.117, 3.914, 8.616], [8.888, 2.11, 15.379], [1.555, 5.878, 5.952], [6.671, 6.114, 10.643], [3.652, 4.265, 8.635], [3.831, 10.454, 5.075], [1.917, 5.953, 7.533], [3.85, 1.557, 8.284], [6.113, 4.17, 6.034], [1.298, 0.905, 11.011], [6.772, 7.424, 9.655], [9.751, 6.167, 11.688], [3.874, 0.477, 16.529], [1.891, 1.73, 5.928], [5.171, 9.845, 7.213], [1.678, 2.366, 10.358], [8.015, 0.734, 6.744], [0.844, 2.901, 6.432], [8.7, 6.639, 12.854], [9.223, 9.119, 5.577], [2.683, 10.059, 7.36], [0.941, 3.118, 8.046], [0.133, 9.04, 9.307], [8.098, 7.967, 8.885], [2.395, 0.167, 5.873], [3.651, 3.135, 14.146], [0.918, 10.342, 9.852], [8.362, 2.306, 6.565], [8.192, 5.867, 18.212], [4.749, 7.971, 5.156], [0.517, 7.113, 5.694], [4.431, 6.442, 5.541], [9.13, 6.66, 8.994], [0.293, 8.938, 7.693], [9.731, 2.971, 10.472], [5.069, 9.499, 5.614], [1.511, 0.631, 15.592], [6.87, 5.568, 19.832], [6.747, 2.204, 19.867], [3.915, 9.169, 22.145], [5.033, 7.42, 22.434], [6.398, 0.417, 23.907], [5.366, 7.427, 20.272], [3.914, 5.674, 22.146], [5.03, 0.419, 22.432], [5.511, 5.167, 14.616], [7.845, 0.436, 20.164], [7.696, 9.163, 23.535], [3.915, 2.171, 22.144], [2.541, 0.484, 19.949], [9.166, 5.666, 22.146], [6.442, 2.163, 21.948], [8.84, 0.413, 23.957], [0.339, 6.292, 17.966], [1.685, 6.484, 16.282], [2.448, 9.167, 23.539], [4.158, 3.915, 18.548], [3.591, 3.921, 23.958], [2.669, 9.307, 18.055], [5.328, 9.299, 18.354], [8.84, 3.912, 23.956], [5.03, 3.922, 22.432], [8.845, 7.415, 23.963], [7.693, 2.162, 23.533], [4.084, 0.47, 18.594], [0.06, 0.406, 20.353], [9.145, 8.158, 13.283], [2.445, 2.169, 23.534], [6.689, 9.191, 19.863], [1.149, 3.92, 23.908], [9.167, 9.163, 22.145], [1.434, 9.203, 19.814], [5.404, 9.505, 12.484], [10.284, 7.415, 22.437], [10.28, 3.914, 22.433], [1.196, 9.158, 21.955], [7.696, 5.664, 23.535], [2.636, 3.967, 19.937], [9.296, 0.325, 18.772], [3.597, 7.422, 23.965], [1.358, 2.284, 19.77], [5.464, 5.57, 18.297], [1.699, 6.093, 14.374], [5.309, 0.358, 20.339], [6.444, 9.161, 21.951], [6.403, 7.415, 23.908], [1.955, 4.339, 13.606], [2.553, 7.408, 19.932], [6.399, 3.918, 23.906], [2.445, 5.67, 23.538], [0.096, 1.825, 18.204], [1.192, 2.163, 21.95], [3.455, 7.558, 16.115], [2.683, 2.257, 16.045], [6.443, 5.665, 21.95], [2.607, 0.382, 11.852], [1.193, 5.663, 21.952], [0.155, 3.961, 20.229], [2.756, 5.543, 17.947], [3.591, 0.421, 23.957], [9.165, 2.162, 22.142], [8.082, 9.176, 18.278], [1.154, 7.414, 23.913], [1.15, 0.419, 23.908], [10.497, 7.349, 20.235], [1.32, 5.622, 19.721], [7.836, 3.84, 19.883], [10.281, 0.414, 22.433], [7.347, 4.055, 16.351], [3.31, 9.442, 14.253], [1.487, 3.782, 15.645], [5.322, 3.96, 20.302], [5.263, 2.152, 18.52], [2.48, 9.58, 16.012], [0.321, 3.562, 12.862], [8.494, 5.73, 14.202], [1.017, 8.354, 15.983], [0.009, 9.171, 18.409], [4.14, 7.399, 18.471], [4.576, 0.42, 11.421], [7.992, 1.826, 18.028], [8.893, 7.465, 16.437], [6.79, 8.231, 14.833], [7.894, 7.442, 20.037], [9.217, 7.468, 18.5], [4.596, 7.977, 13.799], [2.798, 5.032, 11.899], [7.19, 6.055, 15.842], [6.249, 2.562, 14.405], [8.588, 9.163, 14.979], [9.091, 3.262, 17.073], [4.459, 3.444, 16.417], [7.559, 0.308, 14.054]]}, "structure_after_r2SCAN": {"cell_angstrom": [10.5, 10.5, 29.0], "elements": "Si O O Si O O Si O O O O O O O O O O O Si Si O Si O O O O Si Si O O Si O O Si Si O Si O Si Si O O O O Si Si O O O O O O O Si Si O O O Si Si Si O O Si O O O Si O O O Si O Hf Hf O Hf O O O Hf O O Hf O O O O O O Hf Hf Hf O O O O Hf O Hf Hf O O Hf Hf O O Hf O Hf Hf O Hf O Hf O Hf O O O O O Hf O O Hf O O O Hf O O O O O O O O O O O Hf O Hf O O O O O Ta O O O O Po Po O O O O Ta Po O Po O Po Po O O", "tags": "1101100101110010011011110110010001000101000001111001001000110110100010101112221221122122211212112222111212211222211211112211221211212112212211121111111111111111111111111", "positions_angstrom": [[5.237, 3.949, 14.487], [3.354, 6.669, 9.576], [6.627, 9.704, 5.178], [9.782, 2.623, 11.87], [7.377, 6.594, 12.032], [6.718, 4.893, 7.372], [4.509, 2.993, 8.086], [5.889, 2.91, 8.938], [7.6, 8.615, 7.47], [0.001, 1.146, 11.954], [5.225, 5.735, 11.042], [9.027, 9.109, 9.606], [5.556, 5.339, 5.035], [1.045, 4.351, 5.696], [3.194, 2.561, 17.674], [8.348, 3.036, 8.036], [1.243, 9.675, 5.309], [7.404, 4.8, 9.941], [10.399, 6.391, 10.009], [0.204, 8.68, 6.086], [3.519, 7.445, 12.129], [7.707, 1.997, 13.829], [4.232, 9.932, 9.705], [0.778, 7.762, 9.983], [4.457, 6.346, 7.155], [8.271, 2.576, 12.415], [3.66, 6.201, 11.099], [7.862, 9.688, 6.255], [9.864, 2.401, 5.999], [0.733, 5.038, 9.736], [4.021, 10.445, 8.195], [7.293, 3.114, 5.587], [2.915, 6.08, 5.062], [0.679, 3.422, 9.596], [3.371, 5.82, 8.218], [4.822, 3.277, 6.506], [7.117, 3.914, 8.616], [8.993, 2.067, 14.888], [1.555, 5.878, 5.952], [6.721, 6.115, 10.625], [3.652, 4.265, 8.635], [3.831, 10.454, 5.075], [1.917, 5.953, 7.533], [3.85, 1.557, 8.284], [6.113, 4.17, 6.034], [1.293, 0.919, 10.982], [6.838, 7.373, 9.603], [9.862, 6.243, 11.537], [4.314, 0.791, 16.03], [1.891, 1.73, 5.928], [5.171, 9.845, 7.213], [1.721, 2.404, 10.39], [8.015, 0.734, 6.744], [0.844, 2.901, 6.432], [8.863, 6.772, 12.681], [9.223, 9.119, 5.577], [2.683, 10.059, 7.36], [0.941, 3.118, 8.046], [0.142, 9.088, 9.287], [8.144, 7.95, 8.847], [2.395, 0.167, 5.873], [3.77, 3.409, 13.818], [0.86, 10.436, 9.774], [8.362, 2.306, 6.565], [8.614, 6.159, 17.678], [4.749, 7.971, 5.156], [0.517, 7.113, 5.694], [4.431, 6.442, 5.541], [9.213, 6.665, 8.882], [0.293, 8.938, 7.693], [9.757, 3.001, 10.28], [5.069, 9.499, 5.614], [2.034, 0.82, 14.923], [7.336, 5.842, 19.342], [7.257, 2.516, 19.346], [4.434, 9.485, 21.626], [5.551, 7.737, 21.915], [6.916, 0.734, 23.387], [5.855, 7.741, 19.733], [4.432, 5.99, 21.626], [5.549, 0.736, 21.912], [5.726, 5.454, 14.243], [8.353, 0.737, 19.69], [8.215, 9.479, 23.016], [4.434, 2.488, 21.624], [3.056, 0.735, 19.459], [9.684, 5.983, 21.627], [6.96, 2.48, 21.429], [9.359, 0.73, 23.438], [0.753, 6.598, 17.492], [2.042, 6.908, 15.88], [2.966, 9.484, 23.02], [4.606, 4.224, 18.07], [4.11, 4.238, 23.439], [3.17, 9.555, 17.502], [5.803, 9.605, 17.84], [9.359, 4.228, 23.436], [5.548, 4.238, 21.912], [9.364, 7.732, 23.444], [8.211, 2.479, 23.013], [4.576, 0.788, 18.104], [0.583, 0.736, 19.83], [9.182, 8.351, 12.98], [2.963, 2.486, 23.015], [7.166, 9.522, 19.35], [1.667, 4.236, 23.388], [9.685, 9.479, 21.626], [1.945, 9.494, 19.31], [5.709, 9.031, 11.815], [10.803, 7.731, 21.918], [10.799, 4.231, 21.913], [1.714, 9.474, 21.435], [8.214, 5.98, 23.016], [3.118, 4.283, 19.463], [9.788, 0.632, 18.292], [4.115, 7.738, 23.446], [1.818, 2.579, 19.272], [5.933, 5.87, 17.774], [1.701, 6.111, 14.182], [5.819, 0.681, 19.806], [6.962, 9.478, 21.431], [6.922, 7.732, 23.389], [1.888, 4.386, 13.336], [3.068, 7.732, 19.433], [6.917, 4.234, 23.387], [2.963, 5.986, 23.018], [0.584, 2.108, 17.657], [1.71, 2.48, 21.431], [3.906, 7.841, 15.48], [2.995, 2.466, 15.639], [6.961, 5.981, 21.43], [2.515, 0.276, 11.82], [1.712, 5.98, 21.433], [0.647, 4.27, 19.69], [3.192, 5.901, 17.475], [4.109, 0.737, 23.437], [9.683, 2.479, 21.623], [8.543, 9.519, 17.761], [1.672, 7.731, 23.394], [1.668, 0.736, 23.388], [10.998, 7.664, 19.732], [1.81, 5.93, 19.238], [8.331, 4.158, 19.425], [10.799, 0.73, 21.913], [7.742, 4.241, 15.991], [4.077, 9.712, 13.704], [1.452, 3.611, 15.254], [5.822, 4.281, 19.781], [5.751, 2.475, 17.998], [3.07, 9.856, 15.414], [0.206, 3.66, 12.667], [8.875, 5.899, 14.055], [1.506, 8.745, 15.471], [0.481, 9.454, 17.923], [4.626, 7.725, 17.967], [4.553, 0.153, 11.605], [8.492, 2.098, 17.559], [9.295, 7.787, 16.009], [6.961, 8.423, 14.753], [8.4, 7.754, 19.503], [9.678, 7.824, 18.03], [5.066, 7.844, 13.444], [2.78, 4.99, 11.654], [7.622, 6.252, 15.688], [6.319, 2.783, 14.11], [8.686, 9.438, 14.611], [9.548, 3.371, 16.373], [4.663, 3.812, 16.011], [7.418, 0.416, 13.692]]}, "run_times": ["melt and quench of 2 cells with the learned potential PET-MAD, 64 runs (169 atoms): 2,143 to 4,948 s each on 4 vCPUs (AMD EPYC, Intel Xeon).", "r²SCAN relaxation, 128 runs (169 atoms): 543 to 2,041 s each on 16 vCPUs (AMD EPYC, Intel Xeon).", "HSE06 single point, 4 runs (169 atoms): 779 to 1,603 s each on 16 vCPUs (AMD EPYC)."]}